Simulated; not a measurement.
{"formula": "NbVWMo", "space_group": "F-43m", "property": "Bader charges", "method": {"name": "r²SCAN, with Bader's analysis of the density", "program": "our DFT code", "known_error": "In our tests on over 100 crystals, our DFT code's and VASP's mean charges of an element differed by 0.01 e in the median, and by about 0.3 e at most, in perchlorates, where our DFT code's match a calculation with all the electrons."}, "notes": ["A Bader charge is not an oxidation state: in a salt it's usually smaller, and in an alloy it also counts how the atoms share the space.", "Our own script averages the atoms' charges, and gives any maximum of the density on a bond between two like atoms of a non-metal or metalloid to those atoms.", "Electrons between the atoms, as in an electride, count as an atom's unless the density has a maximum there.", "The values leave out spin–orbit coupling."], "structure": {"cell": {"a": 6.3}, "sites": [["Nb", "4a", 0, 0, 0], ["V", "4c", 0.25, 0.25, 0.25], ["W", "4d", 0.75, 0.75, 0.75], ["Mo", "4b", 0.5, 0.5, 0.5]], "relaxed_in": "r²SCAN", "starting_structure": "a calculated one from the Open Quantum Materials Database"}, "values": {"mean_charges_e": {"Nb": 0.46, "V": 0.64, "W": -0.72, "Mo": -0.37}, "mean_basin_volumes_Å3": {"Nb": 15.0, "V": 11.3, "W": 19.0, "Mo": 17.3}}, "ground_state": {"method": "r²SCAN", "program": "our DFT code", "energy_above_hull_meV_per_atom": 58, "magnetic_order": "none"}, "run_times": {"this_property": ["Our DFT code, r²SCAN single point with Bader charges (4 atoms, 15×15×15 k-mesh): 22 s on 4 vCPUs (Intel Xeon)."]}}